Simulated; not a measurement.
{"formula": "Zr4InC3", "space_group": "P6_3/mmc", "property": "plasma frequency and Fermi velocity", "method": {"name": "r²SCAN", "program": "The DFT code and BoltzTraP2 26.3.1", "known_error": "In our tests on 28 metals, its plasma frequencies missed the measured ones by 13% in the median and were mostly too high, most of all in the magnets Fe and FeSn, at 1.7 and 2.6 times the measured."}, "notes": ["BoltzTraP2 interpolated the bands from 1084 irreducible k-points. The sums over the Fermi surface are at 300 K, without spin–orbit coupling. The plasma frequency is Drude's, unscreened. All electrons are taken to have one mean free path λ, which isn't calculated. Correlations that make electrons heavier are left out."], "structure": {"cell": {"a": 3.361, "c": 25.765}, "sites": [["Zr", "4e", 0, 0, 0.1522], ["Zr", "4f", "1/3", "2/3", 0.0505], ["In", "2c", "1/3", "2/3", 0.25], ["C", "2a", 0, 0, 0], ["C", "4f", "1/3", "2/3", 0.608]], "relaxed_in": "r²SCAN", "starting_structure": "a calculated one from the Open Quantum Materials Database"}, "values": {"plasma_frequency_eV": 3.06, "rms_fermi_velocity_1e5_m_per_s": 5.18, "resistivity_times_mean_free_path_1e-16_ohm_m2": 27.8, "lowest_plasma_frequency_eV": 1.51, "highest_plasma_frequency_eV": 3.59, "resistivity_times_mean_free_path_along_best_axis_1e-16_ohm_m2": 20.6, "resistivity_times_mean_free_path_along_worst_axis_1e-16_ohm_m2": 92.6}, "ground_state": {"method": "r²SCAN", "program": "dft", "energy_above_hull_meV_per_atom": 0, "magnetic_order": "none"}, "notes_on_the_results": {"notes": ["The plasma frequency is 3.59 eV in the ab plane and 1.51 along c, with a root mean square of 3.06. On their own k-mesh, these sums have 0.21 states per eV and atom at the Fermi level.", "The resistivity times λ is 20.6 × 10⁻¹⁶ Ω m² in the ab plane and 92.6 along c, with a harmonic mean of 27.8."]}, "run_times": {"this_property": ["r²SCAN single point with band energies, 9 runs (16 atoms, 288 k-points): from 7 s (bands at 48 k-points) to 43 s (bands at 1,084 k-points) on 16 vCPUs (AMD EPYC), summing to 3.5 min.", "BoltzTraP2, band interpolation and Boltzmann transport, 5 runs (16 atoms, 6 bands): from 4 s (48 irreducible k-points) to 12 s (1,084 irreducible k-points) on 4 vCPUs (Intel Xeon), summing to 30 s.", "Together these used 58 vCPU-minutes."]}}